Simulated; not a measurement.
{"formula": "CsH2Te", "space_group": "Cmcm", "property": "Bader charges", "method": {"name": "r²SCAN+rVV10, with Bader's analysis of the density", "program": "our DFT code", "known_error": "In our tests on over 100 crystals, our DFT code's and VASP's mean charges of an element differed by 0.01 e in the median, and by about 0.3 e at most, in perchlorates, where our DFT code's match a calculation with all the electrons."}, "notes": ["A Bader charge is not an oxidation state: in a salt it's usually smaller, and in an alloy it also counts how the atoms share the space.", "Our own script averages the atoms' charges, and gives any maximum of the density on a bond between two like atoms of a non-metal or metalloid to those atoms.", "Electrons between the atoms, as in an electride, count as an atom's unless the density has a maximum there.", "The values leave out spin–orbit coupling."], "caution": "The crystal's structure or ground state is in some doubt; see the notes after the results.", "values": {"mean_charges_e": {"Cs": 0.78, "H": -0.02, "Te": -0.73}, "mean_basin_volumes_Å3": {"Cs": 40.0, "H": 8.6, "Te": 50.3}}, "structure": {"cell": {"a": 5.816, "b": 12.871, "c": 5.746}, "sites": [["Cs", "4c", 0, 0.1339, 0.25], ["H", "8f", 0, 0.2745, 0.6849], ["Te", "4c", 0, 0.4569, 0.25]], "relaxed_in": "r²SCAN+rVV10", "starting_structure": "a calculated one from the Alexandria database"}, "ground_state": {"method": "r²SCAN+rVV10", "program": "our DFT code", "energy_above_hull_meV_per_atom": 54, "magnetic_order": "none"}, "notes_on_the_results": {"notes": ["The remaining notes are on the crystal's structure and ground state.", "The ground state's bands, in r²SCAN+rVV10, touch or overlap only slightly, and that functional can close a real gap."]}, "run_times": {"this_property": ["Our DFT code, r²SCAN+rVV10 single point with Bader charges (8 atoms, 420 k-points): 10 s on 16 vCPUs (Intel Xeon)."]}}